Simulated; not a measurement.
{"formula": "Mg5Ag3", "space_group": "I4/mmm", "property": "electric field gradients and quadrupole couplings", "method": {"name": "r²SCAN", "program": "dft", "known_error": "In our tests on 74 crystals, 83 quadrupole couplings of various elements lay typically 10% from the measured ones, and within 25% four times in five, though small ones can be far off."}, "notes": ["The gradients are for atoms at rest. Vzz is the tensor's principal value of largest size. A coupling is the size of eQVzz/h, for the isotope's tabulated quadrupole moment Q (Stone, IAEA, INDC(NDS)-0833, 2021). A site's number counts its element's sites in the structure's order."], "caution": "Some of these results are doubtful; see the notes after them.", "structure": {"cell": {"a": 4.709, "c": 13.597}, "sites": [["Mg", "2a", 0, 0, 0], ["Mg", "8g", 0, 0.5, 0.132], ["Ag", "2b", 0, 0, 0.5], ["Ag", "4e", 0, 0, 0.2469]], "relaxed_in": "r²SCAN", "starting_structure": "a calculated one from the Alexandria database"}, "values": {"sites": {"Mg1": {"Vzz_1e21_V_per_m2": -0.05, "asymmetry": 0.0, "Vzz_axis": "along c", "isotope": "25Mg", "quadrupole_coupling_size_MHz": 0.229, "highest_NQR_line_MHz": 0.069}, "Mg2": {"Vzz_1e21_V_per_m2": 0.08, "asymmetry": 0.45, "Vzz_axis": "along c", "isotope": "25Mg", "quadrupole_coupling_size_MHz": 0.396, "highest_NQR_line_MHz": 0.114}, "Ag1": {"Vzz_1e21_V_per_m2": null}, "Ag2": {"Vzz_1e21_V_per_m2": 0.38, "asymmetry": 0.0}}}, "ground_state": {"method": "r²SCAN", "program": "dft", "energy_above_hull_meV_per_atom": 21, "magnetic_order": "none"}, "notes_on_the_results": {"notes": ["In 10²¹ V/m², Vzz comes out as +0.98 (asymmetry 0.00) at Ag1. That isn't given as a value, since it changes much with the k-points.", "At Mg1, a coarser mesh of k-points changes the gradient by 51%.", "At Mg2, a coarser mesh of k-points changes the gradient by 26%.", "At Ag2, a coarser mesh of k-points may change the gradient by up to a quarter, or by 0.04 × 10²¹ V/m² where it is small.", "The remaining notes are on the crystal's structure and ground state.", "The crystal's relaxation began in space group Fmmm with 8 atoms in the primitive cell, and ended within 0.03 Å of the higher symmetry of space group I4/mmm."]}, "run_times": {"this_property": ["r²SCAN single point with electric field gradients (8 atoms, 2,700 k-points): 12 s on 16 vCPUs (Intel Xeon).", "r²SCAN single point with electric field gradients (8 atoms, 1,200 k-points): 19 s on 4 vCPUs (AMD EPYC).", "Together these used 4.5 vCPU-minutes."]}}